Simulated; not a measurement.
{"formula": "Na2Ba2SrAl4F20", "space_group": "P2_1/c", "property": "relaxed structure and formation energy", "method": {"name": "r²SCAN", "program": "dft", "known_error": "On oxides and halides in our tests, it missed measured formation enthalpies by 0.07 eV per atom and volumes by 1% on average. Its competing phases and elements may have used any of our builds. Put on one zero, their energies agreed within 0.13 meV per atom in nine of ten, but about one magnetic run in fifty ended in another state."}, "notes": ["A learned potential took the relaxation's first steps, and DFT finished it. No distortion of lower symmetry was looked for, except any that an order of spins or orbitals brings, so the crystal may be unstable against one.", "The hull is built from a list of measured and predicted phases of these elements, in the same method. Most of those were relaxed by a learned potential and then loosely by DFT, which in a few left the potential's cell as it was.", "A label such as Al1 counts that element's sites, in the structure's order.", "Our list of phases has no other structure of this formula, so none was compared.", "The gap of a halide in r²SCAN is typically 25 to 35% too narrow, by our tests."], "structure": {"cell": {"a": 5.233, "b": 20.233, "c": 8.735, "beta": 126.23}, "sites": [["Na", "4e", 0.2291, 0.0901, 0.7338], ["Ba", "4e", 0.0264, 0.2223, 0.0071], ["Sr", "2a", 0, 0, 0], ["Al", "4e", 0.2983, 0.6012, 0.2851], ["Al", "4e", 0.4787, 0.6374, 0.961], ["F", "4e", 0.0983, 0.6762, 0.8404], ["F", "4e", 0.121, 0.0995, 0.423], ["F", "4e", 0.184, 0.6043, 0.4421], ["F", "4e", 0.3088, 0.6891, 0.2791], ["F", "4e", 0.3082, 0.5136, 0.2998], ["F", "4e", 0.2888, 0.1021, 0.0153], ["F", "4e", 0.3119, 0.5672, 0.8066], ["F", "4e", 0.3413, 0.2067, 0.3827], ["F", "4e", 0.42, 0.5959, 0.1247], ["F", "4e", 0.4605, 0.1775, 0.6996]], "relaxed_in": "r²SCAN", "before_relaxation": {"source": "a calculated one from the Materials Project", "space_group": "P2_1/c", "cell": {"a": 5.38, "b": 20.401, "c": 8.935, "beta": 126.57}, "sites": [["Na", "4e", 0.2571, 0.0934, 0.7528], ["Ba", "4e", 0.031, 0.2224, 0.0143], ["Sr", "2a", 0, 0, 0], ["Al", "4e", 0.2805, 0.5994, 0.2741], ["Al", "4e", 0.4642, 0.6359, 0.9556], ["F", "4e", 0.0856, 0.676, 0.8267], ["F", "4e", 0.1413, 0.0974, 0.4217], ["F", "4e", 0.1955, 0.6045, 0.4439], ["F", "4e", 0.2864, 0.6876, 0.2637], ["F", "4e", 0.2911, 0.5121, 0.2948], ["F", "4e", 0.3021, 0.1009, 0.035], ["F", "4e", 0.3062, 0.5667, 0.7981], ["F", "4e", 0.363, 0.2051, 0.3864], ["F", "4e", 0.3789, 0.5938, 0.1051], ["F", "4e", 0.4622, 0.178, 0.6962]]}}, "values": {"formation_energy_eV_per_atom": -3.909, "energy_above_hull_meV_per_atom": 1, "cohesive_energy_eV_per_atom": 5.29, "band_gap_eV": 8.29, "gap_is_direct": true, "least_direct_gap_eV": 8.29, "density_g_per_cm3": 3.99, "volume_Å3_per_atom": 12.86, "magnetic_order": "none", "dimensions_of_bonding": 3, "is_polar": false, "nearest_neighbours_Å": {"Al–F": 1.77, "Na–F": 2.15, "Sr–F": 2.49, "Ba–F": 2.68}, "neighbours": {"Na": "8 F at 2.15 to 2.69 Å [1 more F at 2.96 Å]", "Ba": "12 F (10 at 2.68 to 2.89 and 2 at 3.30 to 3.39 Å) [3 more F at 3.77 to 3.84 Å]", "Sr": "10 F (6 at 2.49 to 2.55 and 4 at 2.96 to 3.01 Å) [2 more F at 3.46 Å]", "Al1 and Al2": "6 F at 1.77 to 1.87 Å [AlF₆ octahedron]", "F1 and F10": "1 Al at 1.79 to 1.80 Å, 1 Na at 2.25 to 2.26 Å and 2 Ba at 2.72 to 2.86 Å", "F2": "2 Al at 1.85 and 1.87 Å (146° apart) and 1 Na at 2.43 Å", "F3": "1 Al at 1.79 Å, 1 Sr at 2.49 Å, 1 Na at 2.69 Å and 1 Ba at 2.77 Å", "F4": "1 Al at 1.78 Å and 3 Ba (1 at 2.71, 1 at 2.89 and 1 at 3.30 Å)", "F5": "1 Al at 1.77 Å, 1 Na at 2.15 Å and 2 Sr at 2.96 and 3.01 Å", "F6": "1 Al at 1.80 Å, 1 Na at 2.30 Å, 1 Sr at 2.52 Å and 1 Ba at 2.77 Å", "F7": "1 Al at 1.79 Å, 1 Sr at 2.55 Å and 2 Na at 2.67 and 2.68 Å", "F8": "1 Al at 1.79 Å and 2 Ba at 2.68 and 2.84 Å", "F9": "2 Al at 1.83 and 1.85 Å (149° apart)"}, "shortest_distances_of_other_pairs_Å": {"Na–Al": 3.04, "Al–Al": 3.55, "Sr–Al": 3.61, "Na–Sr": 3.67, "Ba–Al": 3.73}, "lowest_mixture_of_other_formulas": [{"formula": "Na2Ba3Al4F20", "space_group": "P2_1/c", "share_of_atoms": 0.457, "formation_energy_eV_per_atom": -3.913, "structure_is_by_analogy": true}, {"formula": "NaBaAl2F9", "space_group": "P2_1/c", "share_of_atoms": 0.282, "formation_energy_eV_per_atom": -3.87, "structure_is_by_analogy": true}, {"formula": "Na2Sr7Al6F34", "space_group": "C2/m", "share_of_atoms": 0.241, "formation_energy_eV_per_atom": -3.993, "structure_is_from": "the Materials Project"}, {"formula": "Na3AlF6", "space_group": "P2_1/c", "share_of_atoms": 0.02, "formation_energy_eV_per_atom": -3.403, "structure_is_from": "the Materials Project"}], "energy_above_that_mixture_meV_per_atom": 1}, "measured": ["Measured on Na2SrBa2Al4F20 (bøgvadite): density 3.85 g/cm³ (single crystal, specific gravity).", "Measured on Na2SrBa2Al4F20 (bøgvadite): density 3.898 g/cm³ (single crystal, X-ray cell)."], "notes_on_the_results": {"notes": ["Through its 8 F, Na shares faces with 2 Sr and 1 Al, edges with 3 Ba and 2 Al, and corners with 2 Na and 2 Al. Through its 12 F, Ba shares faces with 4 Ba, edges with 3 Na, 2 Ba, 1 Sr and 5 Al, and corners with 2 Al. Through its 10 F, Sr shares faces with 4 Na, edges with 2 Ba, 2 Sr and 4 Al, and corners with 2 Al. Through its 6 F, Al1 shares edges with 1 Na, 2 Ba and 2 Sr, and corners with 2 Na, 1 Ba and 2 Al (Al–F–Al 146 to 149°). Through its 6 F, Al2 shares a face with 1 Na, edges with 1 Na and 3 Ba, and corners with 1 Ba, 1 Sr and 2 Al (Al–F–Al 146 to 149°).", "The formation energy is relative to bcc Na, bcc Ba, fcc Sr (ferromagnetic in r²SCAN, unlike the real metal; the moments lower that metal by about 8 meV per Sr atom), fcc Al and F₂ molecules.", "The relaxed crystal is itself among the listed phases, one from the Materials Project, and the Materials Project or the COD lists a sample in its space group.", "No moments survive from a start with parallel spins.", "The band gap is direct, at Γ."]}, "run_times": {"relaxation_and_ground_state": ["The learned potential PET-MAD, first guess at the structure, which DFT may not use (58 atoms): 23 s on 4 vCPUs (AMD EPYC).", "r²SCAN single point, 2 runs (58 atoms): 27 s (16 k-points, spin-polarised) and 30 s (72 k-points) on 16 vCPUs (AMD EPYC).", "r²SCAN relaxation (58 atoms, 16 k-points, 5 steps): 28 s on 16 vCPUs (AMD EPYC).", "r²SCAN single point with band energies, 2 runs (58 atoms, 16 k-points): 16 s (bands at 5 k-points) and 43 s (bands at 44 k-points) on 16 vCPUs (AMD EPYC).", "Together these used 40 vCPU-minutes."]}}